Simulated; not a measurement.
{"formula": "HgCd3Te4", "space_group": "P-4m2", "property": "point defect", "of": {"defect": "Te vacancy", "site": ["Te", "2g", 0, 0.5, 0.1256]}, "method": {"name": "HSE06 supercell at one k-point, with the atoms held where r²SCAN+rVV10 left them after a search in PBEsol, and corrected for its size", "program": "VASP 6.6.1, with our DFT code for the band gap and the permittivities, and pydefect 0.10.1 for the correction", "known_error": "Seven anion vacancies' levels were 0.5 eV from measured ones on average."}, "notes": ["Charges from +2 to −4 were calculated, in a supercell of 48 atoms whose images lie 10.3 Å apart. There, at one mean-value k-point, away from Γ, VASP relaxed 21 defect structures with PBEsol, and then, with r²SCAN+rVV10, the best at each charge that the defect held. A relaxation stops, often at its first step in the second functional, once it is predicted to gain under 4 meV more in the first or 8 meV in the second, and that gain is counted. One that runs out of steps may have up to 50 meV left. The size correction (after Kumagai and Oba) uses a static permittivity of 12.3 to 13.4 by axis. Of two sites it is on the one that is lowest at a charge of +2, by 0.40 eV in PBEsol. Its other charges were started only there, and on another site its levels may differ.", "Only the nearest neighbours are listed, so longer bonds may be left out.", "The remaining notes are on the crystal's structure and ground state.", "The ground state's two gaps alone don't show whether spin–orbit coupling has inverted the bands.", "Without spin–orbit coupling, a narrow gap in r²SCAN+rVV10 of a compound of Sb, Te, Hg or Tl can be too wide as well as too narrow.", "With spin–orbit coupling a gap in r²SCAN+rVV10 is usually too narrow, unless the bands are inverted, so it needn't be nearer the real one than the gap without."], "values": {"host_band_gap_eV": 1.11, "stable_charges": [2, 0], "transition_levels": [{"charges": "+2/0", "above_valence_band_eV": 0.65, "below_conduction_band_eV": 0.47}]}, "structure": {"cell": {"a": 4.611, "c": 13.03}, "sites": [["Hg", "1a", 0, 0, 0], ["Cd", "1d", 0, 0, 0.5], ["Cd", "2f", 0.5, 0.5, 0.2501], ["Te", "2g", 0, 0.5, 0.1256], ["Te", "2g", 0, 0.5, 0.625]], "relaxed_in": "r²SCAN+rVV10", "starting_structure": "a calculated one from the Alexandria database"}, "ground_state": {"method": "r²SCAN+rVV10", "program": "our DFT code", "energy_above_hull_meV_per_atom": 3, "magnetic_order": "none"}, "notes_on_the_results": {"notes": ["VASP then ran HSE06 on four of the defect's structures and on the perfect cell, with the atoms held. Those are the states that were stable in r²SCAN or might become so, and the hybrid hasn't tested any other charge. The valence-band top is the perfect cell's highest level, moved by r²SCAN's step from its k-point to the true top, and the gap of 1.1 eV is HSE06's by our DFT code. These values leave out spin–orbit coupling, which narrows the ground state's gap by 0.25 eV.", "As the Fermi level rises through the gap, the defect's charge goes from +2 to 0. (+2/0) lies 0.65 eV above the valence-band top and 0.47 eV below the conduction-band bottom. It takes more than one electron at once (negative U), and there the charge +1 lies 0.44 eV higher by a hydrogen-like estimate. No negative state was found to be stable in the gap.", "Counting from the valence-band top, the study from r²SCAN+rVV10's energies, in the same gap, has (+2/0) at 0.36 eV.", "At a charge of +2, its 2 nearest Cd (at first 2.82 Å away) move about 0.65 Å outwards, and its 2 nearest Hg (at first 2.83 Å away) move about 0.7 Å outwards. At a charge of 0, one Hg atom nearby moves 1.9 Å towards the site, and then has 1 Cd at 2.91 Å and 2 Te at 3.43 to 3.49 Å."]}, "run_times": {"this_property": ["Our DFT code, r²SCAN single point, 2 runs (8 atoms): 8 s (32 k-points) and 12 s (128 k-points) on 4 vCPUs (AMD EPYC).", "Our DFT code, r²SCAN single point with band energies, 3 runs (8 atoms): from 11 s (100 k-points, bands at 3 k-points) to 29 s (100 k-points, bands at 63 k-points) on 4 vCPUs (AMD EPYC), summing to 52 s.", "Our DFT code, HSE06 single point (8 atoms, 50 k-points): 45 s on 16 vCPUs (AMD EPYC).", "Our DFT code, r²SCAN DFPT Γ-point phonons, permittivity and Born charges with their ground state (8 atoms, 128 k-points, further k-points of its own for the field's response): 83 s on 16 vCPUs (AMD EPYC).", "pydefect, finite-size charge corrections, 27 runs: 2 to 5 s each on 4 vCPUs, summing to 66 s.", "Its runs, timed or not, include those on the perfect crystal, and the semilocal search for the defect's structures."]}}